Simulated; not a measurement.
{"formula": "Ag3PS4", "space_group": "Pmn2_1", "property": "Seebeck coefficient against doping and temperature", "of": {"carriers": "electrons"}, "method": {"name": "Boltzmann equation at a constant relaxation time, on r²SCAN's bands with spin–orbit coupling", "program": "The DFT code and BoltzTraP2 26.3.1", "known_error": "In our only tests with gaps over 1 eV in r²SCAN, on three oxides and TiCoSb, whose gaps reach 2.2 eV, it fell short of all 14 measured coefficients, typically by a third."}, "notes": ["BoltzTraP2 interpolated the bands from 100 k-points that symmetry leaves distinct, and misses further points near the edges by about 2 meV.", "Each mass is that of one parabolic band with as many electrons and the same conductivity or Seebeck coefficient.", "The values without an axis are for grains of all orientations side by side.", "While one sign of carrier conducts, the coefficient depends on how the relaxation time changes with energy, and not on its length. The second set of values has scattering in proportion to the density of states, which in doped crystals missed measurements by more, nearly always falling short, and sometimes had the wrong sign.", "Doping only moves the Fermi level in the static crystal's bands, which is crude at 10²¹ per cm³. Phonon drag and polarons are left out, and whether the crystal can be so doped or so heated isn't calculated.", "The remaining notes are on the crystal's structure and ground state.", "r²SCAN puts Cu's and Ag's filled d levels too high, so such a compound's gap is typically 0.6 to 1.1 eV too narrow, and can close."], "caution": "Some of these results are doubtful; see the notes after them.", "structure": {"cell": {"a": 7.638, "b": 6.907, "c": 6.51}, "sites": [["Ag", "2a", 0, 0.1479, 0], ["Ag", "4b", 0.2234, 0.2996, 0.4452], ["P", "2a", 0, 0.8054, 0.4688], ["S", "2a", 0, 0.0763, 0.6011], ["S", "2a", 0, 0.8084, 0.1543], ["S", "4b", 0.2202, 0.6568, 0.567]], "relaxed_in": "r²SCAN", "starting_structure": "a measured one from the Crystallography Open Database"}, "values": {"net_doping_per_cm3": [1e+18, 1e+19, 1e+20, 1e+21], "seebeck_coefficient_microvolt_per_K": {"300 K": [-316, -138, -38, null], "600 K": [-408, -218, -76, null], "900 K": [-467, -273, -116, null]}, "seebeck_coefficient_with_scattering_by_density_of_states_microvolt_per_K": {"300 K": [-264, -97, -13, null], "600 K": [-351, -164, -29, null], "900 K": [-402, -210, -48, null]}, "seebeck_coefficient_by_axis_microvolt_per_K": {"a": {"300 K": [-317, -140, -41, null], "600 K": [-411, -222, -84, null], "900 K": [-476, -283, -133, null]}, "b": {"300 K": [-316, -138, -38, null], "600 K": [-408, -218, -76, null], "900 K": [-465, -272, -110, null]}, "c": {"300 K": [-314, -136, -34, null], "600 K": [-402, -212, -65, null], "900 K": [-455, -261, -94, null]}}, "conductivity_over_relaxation_time_1e18_per_ohm_m_s": {"300 K": [0.11, 1.0, 8.3, null], "600 K": [0.1, 0.97, 8.0, null], "900 K": [0.091, 0.89, 7.3, null]}, "conductivity_over_relaxation_time_by_axis_1e18_per_ohm_m_s": {"a": {"300 K": [0.12, 1.2, 9.9, null], "600 K": [0.11, 1.1, 9.7, null], "900 K": [0.11, 1.0, 9.2, null]}, "b": {"300 K": [0.11, 1.1, 8.5, null], "600 K": [0.1, 0.99, 8.2, null], "900 K": [0.092, 0.9, 7.4, null]}, "c": {"300 K": [0.094, 0.9, 6.5, null], "600 K": [0.084, 0.82, 6.1, null], "900 K": [0.074, 0.71, 5.4, null]}}, "undoped_seebeck_coefficient_microvolt_per_K": {"900 K": -634}, "undoped_seebeck_coefficient_with_scattering_by_density_of_states_microvolt_per_K": {"900 K": -850}, "undoped_seebeck_coefficient_by_axis_microvolt_per_K": {"a": {"900 K": -488}, "b": {"900 K": -715}, "c": {"900 K": -777}}, "undoped_conductivity_over_relaxation_time_1e18_per_ohm_m_s": {"900 K": 0.00043}, "undoped_conductivity_over_relaxation_time_by_axis_1e18_per_ohm_m_s": {"a": {"900 K": 0.00055}, "b": {"900 K": 0.00042}, "c": {"900 K": 0.00032}}, "undoped_carriers_of_each_sign_per_cm3": {"900 K": 4000000000000000.0}, "fermi_level_above_the_conduction_band_bottom_eV": {"300 K": [-0.03, 0.06, 0.27, null], "600 K": [-0.11, 0.02, 0.26, null], "900 K": [-0.23, -0.04, 0.23, null]}, "conductivity_mass_in_electron_masses": {"300 K": [0.26, 0.27, 0.34, null], "600 K": [0.28, 0.29, 0.35, null], "900 K": [0.31, 0.32, 0.38, null]}, "seebeck_mass_in_electron_masses": {"300 K": [0.25, 0.25, 0.28, null], "600 K": [0.26, 0.26, 0.28, null], "900 K": [0.27, 0.27, 0.31, null]}, "highest_power_factor_over_relaxation_time_1e10_W_per_m_K2_s": {"300 K": 2.0, "600 K": 5.4, "900 K": 11}, "doping_at_that_power_factor_per_cm3": {"300 K": 1e+19, "600 K": 3e+19, "900 K": 5e+20}, "seebeck_coefficient_at_that_power_factor_microvolt_per_K": {"300 K": -136, "600 K": -138, "900 K": -73}, "with_a_coefficient_of_at_least_100_microvolt_per_K": {"highest_power_factor_over_relaxation_time_1e10_W_per_m_K2_s": {"900 K": 9.8}, "doping_at_that_power_factor_per_cm3": {"900 K": 8e+19}, "seebeck_coefficient_at_that_power_factor_microvolt_per_K": {"900 K": -130}}, "gap_of_these_bands_eV": 1.52}, "ground_state": {"method": "r²SCAN", "program": "dft", "energy_above_hull_meV_per_atom": 0, "magnetic_order": "none"}, "notes_on_the_results": {"notes": ["The bands have a gap of 1.52 eV, against a gap of 1.52 eV without spin–orbit coupling.", "Within 0.3 eV of their bottom, the conduction bands have minima at Γ (one valley).", "The undoped values hang on the gap, and the coefficient above all on the assumption that electrons and holes have the same relaxation time. At 900 K they hold only for a perfect crystal, since a real one's defects can outnumber so few carriers. At 900 K the coefficient can be tens of μV/K off, since the sums count no state over 18 kT from the Fermi level. At 300 and 600 K the gap is too wide for the sums to give them.", "A null Seebeck coefficient at one doping is where the Fermi level would lie over 0.5 eV beyond the gap, which wasn't calculated.", "The highest power factor is sought among the dopings of 10¹⁷ to 10²¹ per cm³ that give the coefficient the carriers' own sign, and leave the Fermi level within 0.5 eV of the gap. At 900 K it is still rising at one of those limits. At 900 K its coefficient is under 100 μV/K in size, so the carriers' own conduction of heat would leave a poor thermoelectric."]}, "run_times": {"this_property": ["r²SCAN+SOC single point with band energies, 3 runs (16 atoms, 36 k-points): from 90 s (bands at 32 k-points) to 3.8 min (bands at 66 k-points) on 16 vCPUs, summing to 6.8 min.", "BoltzTraP2, band interpolation and Boltzmann transport (16 atoms, 22 bands, 100 irreducible k-points): 3 s on 4 vCPUs (AMD EPYC).", "BoltzTraP2, band interpolation and search for valleys (16 atoms, 22 bands, 100 irreducible k-points): 2 s on 4 vCPUs (AMD EPYC).", "Together these used 1.8 vCPU-hours."]}}